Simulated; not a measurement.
{"formula": "Ag3SeO3F3", "space_group": "R3", "property": "dielectric response", "method": {"name": "r²SCAN perturbation theory, at 0 K", "program": "dft", "known_error": "In our tests against measurements, in r²SCAN, electronic permittivities were typically 5% off (81 crystals)."}, "notes": ["HSE06, or a U, can also open a gap in a crystal that is really a metal, and an insulator's response then doesn't apply to it.", "The remaining notes are on the crystal's structure and ground state.", "r²SCAN puts Cu's and Ag's filled d levels too high, so such a compound's gap is typically 0.8 to 1.5 eV too narrow, and can close."], "caution": "Some of these results are doubtful; see the notes after them.", "structure": {"cell": {"a": 5.77, "c": 13.779}, "sites": [["Ag", "3a", 0, 0, 0], ["Ag", "3a", 0, 0, 0.2228], ["Ag", "3a", 0, 0, 0.4752], ["Se", "3a", 0, 0, 0.746], ["O", "9b", 0.0413, 0.2844, 0.7965], ["F", "9b", 0.1019, 0.7067, 0.3092]], "relaxed_in": "r²SCAN", "starting_structure": "a calculated one from the Open Quantum Materials Database"}, "values": {"static_permittivity": null, "electronic_permittivity": null, "ionic_permittivity": null, "refractive_index": null, "principal_refractive_indices": null, "birefringence": null, "reflectance_below_the_gap": null, "electronic_polarisability_Å3_per_formula_unit": null, "static_permittivity_tensor": null, "electronic_permittivity_tensor": null, "born_charges_e": null, "infrared_active_frequencies_cm-1": null, "permittivity_that_each_adds": null, "other_optical_frequencies_cm-1": null, "highest_polar_longitudinal_frequency_cm-1": null}, "ground_state": {"method": "r²SCAN", "program": "dft", "energy_above_hull_meV_per_atom": 86, "magnetic_order": "none"}, "notes_on_the_results": {"notes": ["No permittivity is given. In r²SCAN the crystal has no gap, so it screens a steady field completely.", "The crystal has no gap in r²SCAN, and a separate run found one of 1.02 eV in HSE06."]}}